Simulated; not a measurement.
{"formula": "NaBaUN3", "space_group": "C2/c", "property": "effective masses", "method": {"name": "r²SCAN without spin–orbit coupling or phonons, as the bare bands' conductivity masses, averaged over each edge's carriers at 300 K", "program": "The DFT code and BoltzTraP2 26.3.1"}, "notes": ["A carrier's mass is the harmonic mean over directions.", "The distance to the next band is the least at one k-point, among the states within 0.1 eV of the edge.", "In reality an actinide's 5f bands are much changed by spin–orbit coupling and by correlation, which are left out, so the figures for any edge that is made of them are only a rough guide.", "Coordinates of k are in the reciprocal axes of the conventional cell.", "The remaining notes are on the crystal's structure and ground state.", "In our tests against measurement, r²SCAN bound U₂N₃ too strongly, by 0.12 to 0.15 eV per atom, though it had UN's formation energy right.", "The gap in r²SCAN is typically 20 to 30% too narrow, by our tests.", "With spin–orbit coupling a gap in r²SCAN is usually too narrow, so it needn't be nearer the real one than the gap without."], "caution": "Some of these results are doubtful; see the notes after them.", "structure": {"cell": {"a": 5.936, "b": 12.358, "c": 5.985, "beta": 101.99}, "sites": [["Na", "4e", 0, 0.0675, 0.25], ["Ba", "4e", 0, 0.7506, 0.25], ["U", "4e", 0, 0.4321, 0.25], ["N", "4e", 0, 0.2711, 0.25], ["N", "8f", 0.1942, 0.4454, 0.9975]], "relaxed_in": "r²SCAN", "starting_structure": "a calculated one from the Alexandria database"}, "values": {"electron_mass_mₑ": 3.5, "electron_masses_by_direction_mₑ": {"at 9° from [10−1]": 2.3, "along b": 3.6, "at 9° from [101]": 7.0}, "electron_density_of_states_mass_mₑ": 5.3, "effective_density_of_conduction_states_at_300_K_per_cm3": 3.1e+20, "conduction_bottom_at": "near k = (0.47, 0, 0.28)", "distance_to_the_next_conduction_band_eV": 0.22, "hole_mass_mₑ": 2.3, "hole_masses_by_direction_mₑ": {"at 8° from c": 1.3, "along b": 3.5, "at 8° from the normal to the bc plane": 4.4}, "hole_density_of_states_mass_mₑ": 2.4, "effective_density_of_valence_states_at_300_K_per_cm3": 9.4e+19, "valence_top_at": "Γ", "distance_to_the_next_valence_band_eV": 0.51}, "ground_state": {"method": "r²SCAN", "program": "dft", "energy_above_hull_meV_per_atom": 32, "magnetic_order": "none"}, "notes_on_the_results": {"notes": ["The gap of these bands, 1.11 eV, is well under HSE06's with spin–orbit coupling, 1.95, so their edges may be other states than the real ones, or have other shapes."], "on_the_method": {"known_error": "We have no test on bands as narrow as its electrons', whose masses depend strongly on the functional, and whose real carriers often hop as small polarons."}}, "run_times": {"this_property": ["r²SCAN single point with band energies, 5 runs (12 atoms, 45 k-points): from 5 s (bands at 285 k-points) to 19 s (bands at 320 k-points) on 16 vCPUs, summing to 48 s.", "r²SCAN single point with band energies (12 atoms, 45 k-points, bands at 1 k-point): 5 s on 4 vCPUs (AMD EPYC).", "BoltzTraP2, band interpolation and Boltzmann transport (12 atoms, 5 bands, 465 irreducible k-points): 5 s on 4 vCPUs (AMD EPYC).", "Together these used 13 vCPU-minutes."]}}